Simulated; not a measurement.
{"material": "amorphous Al₆₅Zr₂₄Si₁₁ oxide", "nominal_atomic_percent": {"Al": 24.3, "O": 62.62, "Si": 4.11, "Zr": 8.97}, "how_its_cells_were_made": "The learned potential PET-MAD-S 1.6 cooled 6 melts of about 99 atoms (starting temperature 3400 to 3900 K) at 74 to 87 K/ps, with its pressure corrected to DFT's, to 45% of their starting temperature, and then to 300 K in a few ps. VASP, in r²SCAN+rVV10 without spin, then relaxed each glass's atoms and volume at 0 K. Springs kept the hot anions from pairing. So fast a quench leaves more disorder than a real glass has, and the composition may really crystallise or unmix.", "cell": "Number 1 of 6. One cell's values scatter about the glass's.", "atoms_in_the_cell": {"Al": 24, "O": 62, "Si": 4, "Zr": 9}, "structure": {"method": "A learned potential's quench, last relaxed in r²SCAN+rVV10 by our DFT code.", "cubic_cell_side_angstrom": 10.516, "positions_angstrom": {"Al": [[2.26, 3.66, 6.86], [1.26, 6.53, 5.8], [0.82, 7.74, 3.05], [8.61, 1.27, 10.16], [3.6, 7.88, 9.87], [1.29, 4.48, 3.84], [7.88, 10.35, 7.48], [7.65, 9.14, 10.49], [4.65, 10.33, 8.57], [1.32, 1.37, 4.59], [10.42, 9.57, 5.22], [4.0, 1.01, 5.68], [8.99, 4.44, 2.2], [1.87, 0.49, 10.39], [5.73, 5.27, 3.62], [6.47, 2.36, 3.66], [9.21, 3.06, 4.92], [0.53, 3.41, 9.62], [4.32, 7.18, 5.58], [1.14, 5.4, 0.96], [5.21, 9.12, 1.35], [3.47, 4.76, 9.56], [3.02, 10.06, 2.92], [5.82, 6.31, 0.69]], "O": [[0.76, 9.7, 0.52], [9.96, 4.06, 3.61], [9.86, 7.58, 9.86], [7.14, 2.3, 9.81], [8.64, 6.15, 1.74], [0.09, 0.32, 3.83], [3.47, 4.54, 7.83], [8.39, 10.23, 9.28], [1.21, 2.91, 7.98], [9.66, 4.5, 8.79], [6.89, 5.04, 10.43], [1.82, 2.73, 3.56], [7.08, 6.26, 4.08], [5.93, 3.73, 4.6], [9.95, 2.0, 9.42], [5.63, 0.84, 4.87], [2.81, 7.34, 6.42], [7.26, 9.57, 3.79], [1.24, 0.19, 6.07], [2.65, 0.66, 1.65], [5.33, 5.11, 1.93], [2.97, 0.64, 4.32], [4.36, 5.74, 4.6], [3.68, 8.5, 0.94], [4.15, 3.5, 0.1], [0.65, 8.27, 6.11], [9.28, 10.26, 6.4], [7.46, 3.57, 2.35], [8.12, 1.81, 4.14], [8.08, 6.1, 7.93], [6.14, 9.98, 0.18], [3.42, 0.24, 9.64], [9.77, 8.48, 3.73], [5.08, 8.65, 5.1], [8.69, 1.32, 1.36], [7.13, 7.48, 9.98], [0.01, 5.91, 6.83], [8.51, 9.1, 1.5], [1.9, 4.72, 5.54], [7.07, 8.88, 7.1], [10.1, 4.47, 0.73], [3.59, 2.66, 6.14], [8.64, 4.11, 6.19], [5.16, 2.29, 2.36], [6.06, 0.74, 7.99], [1.92, 7.97, 9.32], [8.22, 1.67, 7.47], [4.39, 6.25, 10.01], [5.35, 6.3, 6.8], [6.13, 3.45, 7.62], [4.83, 9.91, 2.88], [4.69, 8.53, 8.63], [0.95, 7.16, 1.28], [0.14, 2.33, 5.61], [1.05, 10.51, 8.59], [2.08, 4.66, 2.18], [0.91, 6.3, 4.01], [1.6, 2.32, 0.2], [2.09, 8.76, 3.46], [6.15, 7.67, 1.82], [1.74, 4.91, 9.92], [3.74, 10.37, 6.97]], "Si": [[6.84, 2.16, 8.19], [5.73, 9.82, 4.26], [9.25, 5.12, 7.28], [0.7, 8.22, 10.45]], "Zr": [[7.94, 7.59, 2.99], [10.45, 1.29, 7.48], [6.44, 7.39, 8.02], [6.06, 3.36, 0.84], [8.88, 0.14, 2.85], [2.91, 2.65, 1.77], [2.03, 9.22, 7.3], [4.94, 4.34, 6.3], [8.73, 5.9, 10.03]]}}, "density": {"method": "The volume that VASP's r²SCAN+rVV10 gave after the learned potential's quench.", "known_error": "It was 4% from the measured density (root mean square) in 45 oxide glasses and dense films.", "g_per_cm3": 3.67}, "thermal_conductivity": {"method": "Calculated by the harmonic theory of Allen and Feldman, in r²SCAN+rVV10 without spin, by our plane-wave PAW DFT code. That relaxed the cell's atoms again at its volume, to 0.003 eV/Å, and found its force constants by perturbation theory, at 500 eV and Γ. They were interpolated to 4×4×4 wavevectors, with the long-ranged forces of the Born charges. A mode's diffusivity sums its couplings to the others by the heat flux, and we gave that sum's delta function a Gaussian's standard deviation of 1.4 meV, which is four spacings of the lower half of the modes. The modes have Bose–Einstein statistics, and the structure is frozen at every temperature. Anharmonicity, the long free paths of sound waves, any electrons' heat and a film's interfaces are left out.", "known_error": "It usually reads low, and it failed its check on films. For about 55 bulk oxide glasses at room temperature, it gave a median 0.8 of the measured value, and 0.65 to 1.1 for eight in ten. About a quarter of those were measured as diffusivities, which we multiplied by our own heat capacities. For 19 oxide and nitride films the median was 0.8 too, but that range was 0.5 to 1.6, and it predicted the changes between one laboratory's films no better than assuming none. In–Zn and In–Ga–Zn oxides read 0.45 to 0.75, and no oxide of Hf or Zr could be checked. Other temperatures are nearly unchecked, and the cold values can be much lower still, as Si₃N₄'s was at 100 K.", "at_300_k_w_per_m_k": 1.08, "along_x_y_and_z_at_300_k_w_per_m_k": [1.02, 1.14, 1.06], "by_temperature_w_per_m_k": {"100 K": 0.467, "150 K": 0.694, "200 K": 0.862, "250 K": 0.986, "300 K": 1.08, "400 K": 1.19, "500 K": 1.26, "600 K": 1.3}}, "dielectric_response": {"method": "Perturbation theory in r²SCAN+rVV10 by our DFT code, on a shifted 2×2×2 mesh, with the ions' part from the harmonic modes at Γ. One soft mode can dominate that part in a cell.", "known_error": "These weren't themselves checked against measurements. In 356 oxide cells both constants were a median 2% above those of a method in VASP, whose static constant erred by about 25% against measured oxides. That one was 1.6 to 1.8 times too high for five of nine films with much La or Zr, and only 0.4 to 0.6 of the four highest measured constants, those of Nb₂O₅, SrTa₂O₆, LaLuO₃ and a bismuth borate.", "electronic_dielectric_constant": 3.18, "static_dielectric_constant": 11.2, "mean_born_charges_e": {"Al": 2.84, "O": -1.99, "Si": 3.38, "Zr": 4.61}}, "run_times": ["r²SCAN+rVV10 relaxation, perturbation theory with a field and Allen–Feldman sums in our DFT code (99 atoms): 374 s on 16 vCPUs (AMD EPYC)."]}